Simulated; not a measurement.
{"formula": "VO2", "space_group": "C2/m", "property": "band gap and magnetic moments under pressure", "method": {"name": "r²SCAN+U (U = 1 eV on V), from cells of slightly less and more volume with the shape and atoms relaxed, at 0 K", "program": "dft", "known_error": "In our tests of r²SCAN on nine mostly stiff crystals without moments, the gap's dE/d ln V was on average 1.0 eV from the measured one and its dE/dP 7 meV per GPa, though a soft crystal's error per GPa can be many times that, and those tests say nothing of a magnet's slopes."}, "notes": ["The remaining notes are on the crystal's structure and ground state.", "A real form can lie above another if it is made at high pressure or temperature. DFT can also misrank two forms, as r²SCAN puts rutile above anatase, and hcp Co above bcc.", "r²SCAN+U can choose the wrong magnetic order, or give one to a crystal that really has none.", "A U can give moments to a compound with one d electron that really has none, as it does the metal SrVO₃, and VO₂, whose ions really pair."], "caution": "Some of these results are doubtful; see the notes after them.", "structure": {"cell": {"a": 8.878, "b": 5.993, "c": 4.458, "beta": 90.48}, "sites": [["V", "4g", 0, 0.2396, 0], ["V", "4i", 0.2582, 0, 0.4866], ["O", "4i", 0.0972, 0, 0.7979], ["O", "4i", 0.3956, 0, 0.1997], ["O", "8j", 0.149, 0.2561, 0.2984]], "relaxed_in": "r²SCAN+U (U = 1 eV on V)", "starting_structure": "a calculated one from the Materials Project"}, "values": {"gap_slope_with_pressure_meV_per_GPa": null, "gap_slope_with_log_volume_eV": null, "least_direct_gap_slope_with_log_volume_eV": null, "log_moment_slope_with_log_volume": 0.72, "hydrostatic_bulk_modulus_GPa": 209}, "measured": ["The measured bulk modulus is 194 GPa, at room temperature, by x-ray diffraction under pressure, on a single crystal, for the crystal whose published structure has space group P2_1/c (Bouvier et al., arXiv:2309.12020, 2023).", "Crystals usually soften as they warm, so a modulus that is measured at room temperature tends to lie below the true one at 0 K.", "Measured on VO2 (C2/m): bulk modulus 129.1 GPa (nanostructure, X-ray diffraction in a diamond anvil cell)."], "ground_state": {"method": "r²SCAN+U", "program": "dft", "energy_above_hull_meV_per_atom": 9, "band_gap_eV": 0.45, "magnetic_order": "ferromagnetic", "kind_of_order_is_decided_in_this_method": false}, "notes_on_the_results": {"notes": ["With 2% less and more volume (steps of 0.02 in ln V), and the shape and atoms relaxed, in the same magnetic order, the pressure changes by +4.56 and −3.81 GPa, which is a bulk modulus of 209 GPa. Each 1% of volume changes a by 0.34%, b by 0.27% and c by 0.39%, and the angles too.", "The r²SCAN+U gap changes by −27 meV when squeezed and by +42 meV when stretched. Those make no single slope. The squeezed side alone gives a dE/d ln V of 1.33 eV and the stretched side 2.09, and neither counts as a result.", "The least direct gap changes by −54 meV when squeezed and by +64 meV when stretched. Those make no single slope. The squeezed side alone gives a dE/d ln V of 2.69 eV and the stretched side 3.22, and neither counts as a result.", "The integral of the spin density's size, which is 0.41 μB per atom, changes by −1.55% when squeezed and by +1.34% when stretched, so d ln m/d ln V is 0.72. The net moment doesn't change.", "The remaining notes are on the crystal's structure and ground state.", "The crystal lies 9 meV per atom above another structure of this formula, one from our own calculations in space group P2_1/c.", "The magnetic order is undecided, since the lowest states are too close to rank with confidence.", "The gap depends on the order: in r²SCAN+U and on the same k-points, another state, with opposed spins and no net moment, has a gap that is 0.49 eV wider."]}, "run_times": {"this_property": ["r²SCAN+U relaxation in a fixed cell, 9 runs (12 atoms, 324 k-points, spin-polarised): from 18 s (1 step) to 2.7 min (6 steps) on 16 vCPUs, summing to 15 min.", "r²SCAN+U single point with band energies, 3 runs (12 atoms, 324 k-points, spin-polarised): from 11 s (bands at 70 k-points) to 40 s (bands at 71 k-points) on 16 vCPUs (AMD EPYC), summing to 64 s.", "Together these used 4.3 vCPU-hours."]}}